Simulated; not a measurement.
{"formula": "Sr2La2O5", "space_group": "Cmce", "property": "orbital make-up of the electronic states", "method": {"name": "r²SCAN, with Löwdin's projections of the states", "program": "our DFT code", "known_error": "In our tests on 61 crystals, our DFT code and VASP agreed within 0.05 eV on a centre and 1 point on a share nine times in ten, but another choice of orbitals often changes a share by 10 to 60% of itself, and typically moves a centre by 0.1 eV, or by 0.3 for an early metal's d and 0.7 for a metal's p."}, "notes": ["Our DFT code projects the states on free atoms' orbitals, made orthogonal by Löwdin's method, and our own script averages over energy, so counts and shares are approximate.", "A shell's centre is the mean energy of the middle 80% of its filled states, over all its element's atoms, and its marks are the means around their 10% and 90% points. Its count includes its share of the bonds, so a formally empty shell has one too.", "What a shell has below the lowest energy that is counted, as in the 2s bands of N, O and F, is left out, so its count can be short.", "Energies are from the valence-band top, and states are counted down to −12 eV. A shell may have gaps between its marks, so its centre is a mean and needn't be a level. Weight in a distant band can pull a mark far out, and the centre too.", "The shares of the highest filled and the lowest empty state are means over any states that are degenerate with them. Those within 0.3 eV can differ, since a flatter band nearby can outweigh that state.", "The rest of the states lies in shells that aren't named, such as most elements' outer s, or in no orbital, as between the atoms. Most metals' empty p shells aren't projected on, so their neighbours' counts and shares take in part of that weight.", "The empty d shell of Sr is projected on for the shares, and not for the counts.", "The d shells of Sr and La are wide enough to take in part of the neighbours' states, so their weight in the filled states can be too high.", "The f shell of La is empty in the free atom, so its count is mixed in from other states, and its weight in the filled states depends much on the projection.", "r²SCAN puts the empty f levels of La too low, so their share of the lowest empty states can be too high.", "The remaining notes are on the crystal's structure and ground state.", "The gap in r²SCAN is typically 20 to 30% too narrow, by our tests."], "values": {"filled_shells": {"La 5d": {"electrons_per_atom": 1.2, "centre_eV": -1.83, "lower_mark_eV": -2.6, "upper_mark_eV": -0.9}, "La 4f": {"electrons_per_atom": 0.2, "centre_eV": -1.03, "lower_mark_eV": -2.0, "upper_mark_eV": -0.3}, "O 2p": {"electrons_per_atom": 5.0, "centre_eV": -1.23, "lower_mark_eV": -2.3, "upper_mark_eV": -0.4}}, "shares_within_0.3_eV_of_the_valence_band_top_percent": {"O 2p": 91, "La 4f": 3, "Sr 4d": 1, "La 5d": 1, "the rest": 4}, "shares_within_0.3_eV_of_the_conduction_band_bottom_percent": {"La 5d": 54, "La 4f": 22, "Sr 4d": 15, "O 2p": 6, "the rest": 3}, "shares_of_the_highest_filled_state_percent": {"O 2p": 93, "La 4f": 2, "the rest": 4}, "shares_of_the_lowest_empty_state_percent": {"La 5d": 53, "Sr 4d": 18, "La 4f": 18, "O 2p": 6, "the rest": 3}}, "structure": {"cell": {"a": 12.277, "b": 6.821, "c": 6.858}, "sites": [["Sr", "8d", 0.2063, 0, 0], ["La", "8f", 0, 0.1673, 0.667], ["O", "4a", 0, 0, 0], ["O", "16g", 0.13, 0.1585, 0.3481]], "relaxed_in": "r²SCAN", "starting_structure": "a calculated one from the Alexandria database"}, "ground_state": {"method": "r²SCAN", "program": "our DFT code", "energy_above_hull_meV_per_atom": 60, "magnetic_order": "none"}, "run_times": {"this_property": ["Our DFT code, r²SCAN single point with density of states, 2 runs (18 atoms, 100 k-points, 800-point k-mesh for the density of states): 27 to 33 s each on 16 vCPUs (AMD EPYC).", "Of these, the runs added for the analysis of the shells (methods run: r²SCAN) used 7.2 vCPU-minutes.", "Of these, the runs added for the analysis of the band edges (methods run: r²SCAN) used 8.8 vCPU-minutes.", "A calculation may also rest on runs that weren't added for it."]}}